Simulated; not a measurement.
{"formula": "Hf2IrZn", "space_group": "P4/mmm", "property": "relaxed structure and formation energy", "method": {"name": "r²SCAN", "program": "dft", "known_error": "On alloys and other crystals with few anions or none in our tests, it missed measured formation enthalpies by 0.05 eV per atom and volumes by 1.5% on average. Its competing phases and elements may have used any of our builds. Put on one zero, their energies agreed within 0.13 meV per atom in nine of ten, but about one magnetic run in fifty ended in another state."}, "notes": ["A learned potential took the relaxation's first steps, and DFT finished it. No distortion of lower symmetry was looked for, except any that an order of spins or orbitals brings, so the crystal may be unstable against one.", "The values with spin–orbit coupling rest on a further run, with no atom moved. All the others leave it out.", "The hull is built from a list of measured and predicted phases of these elements, in the same method. Most of those were relaxed by a learned potential and then loosely by DFT, which in a few left the potential's cell as it was.", "In our tests the cohesive energies of 22 transition metals missed by 0.4 eV per atom on average, and a compound carries its elements' errors in proportion.", "The states at the Fermi level are averaged over about 0.1 eV.", "The formation energy is relative to hcp Hf, fcc Ir and hcp Zn."], "structure": {"cell": {"a": 3.307, "c": 6.416}, "sites": [["Hf", "2g", 0, 0, 0.2454], ["Ir", "1c", 0.5, 0.5, 0], ["Zn", "1d", 0.5, 0.5, 0.5]], "relaxed_in": "r²SCAN", "before_relaxation": {"source": "a calculated one from the Alexandria database", "space_group": "P4/mmm", "cell": {"a": 3.319, "c": 6.477}, "sites": [["Hf", "2g", 0, 0, 0.2448], ["Ir", "1c", 0.5, 0.5, 0], ["Zn", "1d", 0.5, 0.5, 0.5]]}}, "values": {"formation_energy_eV_per_atom": -0.606, "energy_above_hull_meV_per_atom": 87, "cohesive_energy_eV_per_atom": 5.94, "band_gap_eV": 0.0, "states_at_fermi_level_per_eV_per_atom": 0.49, "unenhanced_sommerfeld_coefficient_mJ_per_K2_per_mol_of_atoms": 1.14, "density_g_per_cm3": 14.54, "volume_Å3_per_atom": 17.54, "magnetic_order": "none", "formation_energy_with_spin_orbit_eV_per_atom": -0.609, "band_gap_with_spin_orbit_eV": 0.0, "states_at_fermi_level_with_spin_orbit_per_eV_per_atom": 0.48, "dimensions_of_bonding": 3, "is_polar": false, "nearest_neighbours_Å": {"Hf–Ir": 2.82, "Hf–Zn": 2.85}, "neighbours": {"Hf": "4 Ir at 2.82 Å, 4 Zn at 2.85 Å and 6 Hf (1 at 3.15, 1 at 3.27 and 4 at 3.31 Å)", "Ir": "8 Hf at 2.82 Å, 2 Zn at 3.21 Å and 4 Ir at 3.31 Å", "Zn": "8 Hf at 2.85 Å, 2 Ir at 3.21 Å and 4 Zn at 3.31 Å"}, "lowest_mixture_of_other_formulas": [{"formula": "Hf2Ir", "space_group": "Pnma", "share_of_atoms": 0.5, "formation_energy_eV_per_atom": -0.812, "structure_is_from": "OQMD"}, {"formula": "HfZn2", "space_group": "Fd-3m", "share_of_atoms": 0.25, "formation_energy_eV_per_atom": -0.288, "structure_is_from": "the Materials Project"}, {"formula": "HfIrZn", "space_group": "Cmcm", "share_of_atoms": 0.25, "formation_energy_eV_per_atom": -0.824, "structure_is_from": "OQMD"}], "energy_above_that_mixture_meV_per_atom": 78}, "notes_on_the_results": {"notes": ["The crystal lies 87 meV per atom above another structure of this formula, one built by analogy with a form of Zr₂IrZn, in space group P2_1/m. That structure has a formation energy of −0.692 eV per atom and 18.2 Å³ per atom, and is listed with 8 atoms in its primitive cell. On its own mesh of k-points, that structure's gap is zero in r²SCAN.", "No lower state came from starting with parallel or opposed spins."]}, "run_times": {"relaxation_and_ground_state": ["The learned potential PET-MAD, first guess at the structure, which DFT may not use (4 atoms): 5 s on 4 vCPUs (AMD EPYC).", "r²SCAN single point, 11 runs: from 4 s (4 atoms, 486 k-points, light settings) to 28 s (8 atoms, 256 k-points, spin-polarised, light settings) on 4 vCPUs, summing to 2.1 min.", "r²SCAN relaxation (4 atoms, 512 k-points, 4 steps): 14 s on 4 vCPUs (Intel Xeon).", "r²SCAN relaxation (4 atoms, 2,800 k-points, 5 steps): 17 s on 16 vCPUs (Intel Xeon).", "r²SCAN single point with band energies (4 atoms, 576 k-points, bands at 269 k-points): 25 s on 4 vCPUs (Intel Xeon).", "r²SCAN single point with density of states (4 atoms, 2,000 k-points): 31 s on 4 vCPUs (Intel Xeon).", "r²SCAN+SOC single point with density of states (4 atoms, 2,000 k-points): 14 s on 16 vCPUs (Intel Xeon).", "Together these used 22 vCPU-minutes."]}}